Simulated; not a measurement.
{"formula": "ZrTiN2", "space_group": "P4/mmm", "property": "shifts of the vibrations at Γ with pressure", "method": {"name": "harmonic modes at Γ, from force constants by perturbation theory in r²SCAN, in cells with 2% less and more volume, with the shape and atoms relaxed", "program": "The DFT code, with our own scripts for the modes and their slopes", "known_error": "In our only test on a metal, Sb, the slope was nearly twice the measured one, while in 14 insulators without moments, half of 62 measured slopes, all under 10 cm⁻¹ per GPa, were met within 0.4."}, "notes": ["A Grüneisen parameter is −d ln ν/d ln V, and a slope is that times the frequency over the bulk modulus, both at zero pressure and 0 K.", "In our tests, two codes' Grüneisen parameters differed by up to 0.15 for lines above 170 cm⁻¹, and mostly by up to 0.4 for those from 90 to 150, and none under 90 was compared.", "The k-points can move a metal's low modes far: in our tests a denser mesh raised one by half in one metal, and made a large imaginary one real in another."], "caution": "Some of these results are doubtful; see the notes after them.", "values": {"highest_mode_slope_cm-1_per_GPa": 3.8, "highest_mode_gruneisen_parameter": 1.8, "least_gruneisen_parameter_of_modes_from_50_cm-1": 1.39, "modes": [{"frequency_cm-1": 225, "symmetry": "Eu", "allowed_in": "infrared", "gruneisen_parameter": 1.39, "slope_cm-1_per_GPa": 1.2, "kinetic_energy_and_motion": "Ti 63%, Zr 34%"}, {"frequency_cm-1": 269, "symmetry": "A2u", "allowed_in": "infrared", "gruneisen_parameter": 1.73, "slope_cm-1_per_GPa": 1.7, "kinetic_energy_and_motion": "Ti 63%, Zr 36%"}, {"frequency_cm-1": 397, "symmetry": "Eu", "allowed_in": "infrared", "gruneisen_parameter": 2.16, "slope_cm-1_per_GPa": 3.2, "kinetic_energy_and_motion": "N 90%; stretches Ti–N"}, {"frequency_cm-1": 437, "symmetry": "A2u", "allowed_in": "infrared", "gruneisen_parameter": 1.77, "slope_cm-1_per_GPa": 2.9, "kinetic_energy_and_motion": "N 90%; stretches Ti–N"}, {"frequency_cm-1": 567, "symmetry": "A2u", "allowed_in": "infrared", "gruneisen_parameter": 1.9, "slope_cm-1_per_GPa": 4.0, "kinetic_energy_and_motion": "N 92%; stretches Zr–N"}, {"frequency_cm-1": 569, "symmetry": "Eu", "allowed_in": "infrared", "gruneisen_parameter": 1.8, "slope_cm-1_per_GPa": 3.8, "kinetic_energy_and_motion": "N 91%; stretches Zr–N"}], "bulk_modulus_GPa": 271, "percent_change_of_axes_for_1_percent_of_volume": {"a": 0.33, "c": 0.34}}, "structure": {"cell": {"a": 3.141, "c": 4.427}, "sites": [["Zr", "1a", 0, 0, 0], ["Ti", "1d", 0.5, 0.5, 0.5], ["N", "1b", 0, 0, 0.5], ["N", "1c", 0.5, 0.5, 0]], "relaxed_in": "r²SCAN", "starting_structure": "an ordered model of a disordered alloy, made by putting other elements into a structure from the Materials Project or the Crystallography Open Database and relaxing it with the learned potential PET-OMat"}, "ground_state": {"method": "r²SCAN", "program": "dft", "energy_above_hull_meV_per_atom": 87, "magnetic_order": "none"}, "notes_on_the_results": {"notes": ["If it's really a metal, free electrons largely hide the infrared lines.", "A separate calculation of its harmonic spectrum, by frozen waves, found no imaginary mode at its own wavevectors.", "The remaining notes are on the crystal's structure and ground state.", "Another structure of this formula, one from the Materials Project in space group R-3m, lies 27 meV per atom below the crystal."]}, "run_times": {"this_property": ["r²SCAN relaxation in a fixed cell, 5 runs (4 atoms, 4,840 k-points, 1 step): 5 to 7 s each on 16 vCPUs (AMD EPYC), summing to 28 s.", "r²SCAN DFPT Γ-point phonons with their ground state, 3 runs (4 atoms, 4,500 k-points): 2.1 to 2.6 min each on 16 vCPUs (AMD EPYC), summing to 7.1 min.", "Together these used 2.0 vCPU-hours."]}}